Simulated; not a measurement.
{"material": "amorphous SiO₂/largely crystalline HfO₂ with an oxide layer of 50% Ta and 50% Tl", "family": "dipole layers between amorphous silica and largely crystalline hafnia", "design": {"dopant": "Tl", "codopant": "Ta", "share": 50}, "added_cations_1e14_per_cm2": {"Ta": 3.63, "Tl": 3.63}, "method": "Learned potentials made this structure. NEP89 quenched the two films, and PET-MAD relaxed them, and then, with every mass set to 25 u, melted the middle of the stack at 5000 K, held it at 3200 K for 4.5 ps, cooled it to 1400 K in 9 ps and then to 100 K, and relaxed it. r²SCAN at 500 eV (PAW, Γ point, dipole correction) then relaxed it for up to 12 steps, towards 0.12 eV/Å. Atoms tagged 0 stayed where the potentials put them, and those tagged 2 moved as one body. The undoped stacks' and crystalline oxides' values were calculated beforehand in the DFT code, with the same PAW files. A threshold shift is the vacuum step of a blank, which is the same stack with a layer of HfO₂, less this stack's.", "check_against_measurements": "This method missed its check: for six elements, differences between mean shifts were 0.32 V off, where 0.25 was allowed and predicting no change gives 0.44. That supports a large change's direction, and not its size. The other quantities are unchecked. No measured shift was compared for Tl.", "limits": "There is no silicon channel, gate metal or fixed charge, and the layer was put at the interface by hand. The potentials have no explicit long-range electrostatics. PET-MAD's energies favour large dipoles more than r²SCAN's do, so it probably exaggerates differences between layers. The slab's free faces can set its gap. The melt's height is fixed by an assumed volume for each oxide, which the added thickness mostly repeats.", "note": "This is one small glass. Its step scatters from glass to glass by 0.6 to 1.2 V, depending on the layer, so only the mean of many is a prediction. A state's shares are as the DFT code divides it among the atoms, and another division would give other shares.", "zero_of_the_shifts": "The blank only adds HfO₂ to HfO₂, which should shift nothing, yet its vacuum step lies 0.26 ± 0.05 V from that of the stack with no layer, for an unknown cause. So the zero of these shifts is unsure by about that much, and those from the blank were mostly more negative than the measured ones.", "threshold_shift_of_all_cells_V": {"mean": -0.627, "standard_error": 0.073, "cells": 128, "mean_from_the_stack_with_no_layer": -0.362}, "r2SCAN": {"vacuum_step_hafnia_less_silica_eV": -0.698, "slab_gap_eV": 3.173, "highest_filled_state_shares": {"Si": 0.0, "O": 0.65, "Hf": 0.03, "Tl": 0.31, "Ta": 0.01}, "lowest_empty_state_shares": {"Si": 0.01, "O": 0.3, "Hf": 0.1, "Tl": 0.46, "Ta": 0.13}, "threshold_shift_V": -0.569, "largest_force_left_eV_per_angstrom": 0.088, "dopants": {"Ta": {"effective_coordination_number": 4.28, "oxygen_bond_angstrom": 1.895, "share_of_its_oxygens_on_Si": 0.31, "share_of_its_oxygens_on_Hf": 0.44}, "Tl": {"effective_coordination_number": 2.34, "oxygen_bond_angstrom": 2.501, "share_of_its_oxygens_on_Si": 0.33, "share_of_its_oxygens_on_Hf": 0.44}}, "Si_O_Si_bridges": 46, "oxygens_on_one_Si": 5, "O_O_bonds": 0}, "structure_from_the_learned_potentials": {"cell_angstrom": [10.5, 10.5, 29.0], "elements": "Si O Si O O O O O O Si O O Si O O O Si O O O Si O O O Si O O O O O Si O Si Si Si Si Si Si O O O O O Si Si O O O Si O O Si O Si Si O O Si O Si O O O O Si O O O O O Si O O O O Hf O O O O Hf O O Hf O Hf Hf O O O O O Hf O Hf O Hf O Hf Hf Hf O Hf O Hf O Hf O Hf O O Hf O O Hf O Hf O O O O O O Hf Hf Hf Hf O O O O Hf O O O O O O O O O Hf O O O O O Tl Ta Tl O O Ta O O Tl O O Tl Ta O Ta O O", "tags": "11010110011110111000000011111010111100011100100100101001100110111001000112222112122212121111211211121212221122211211221112111221122222221111221211111111111111111111", "positions_angstrom": [[9.185, 1.533, 10.703], [7.599, 2.488, 13.335], [9.562, 9.841, 6.346], [8.428, 5.505, 12.586], [8.583, 8.67, 5.738], [10.324, 1.035, 9.666], [1.262, 0.825, 11.842], [3.155, 3.699, 7.902], [9.185, 4.072, 5.642], [2.687, 5.756, 11.134], [2.534, 0.314, 9.669], [0.323, 8.755, 12.043], [7.958, 7.807, 9.531], [2.905, 9.26, 7.634], [4.077, 8.626, 9.868], [5.599, 3.396, 9.784], [2.765, 9.276, 9.219], [1.441, 1.63, 7.337], [7.373, 2.01, 5.821], [2.531, 6.176, 7.352], [7.741, 3.559, 6.273], [5.068, 5.57, 7.631], [2.299, 7.861, 5.411], [6.284, 1.317, 8.093], [0.102, 10.33, 12.51], [1.617, 2.768, 9.696], [9.585, 7.915, 9.81], [3.582, 4.4, 11.612], [5.677, 1.133, 14.447], [8.574, 0.166, 7.363], [6.67, 9.071, 11.942], [7.752, 3.458, 7.928], [4.428, 7.857, 11.244], [6.797, 2.594, 8.98], [5.115, 3.758, 11.351], [6.324, 1.482, 13.015], [7.122, 0.737, 6.836], [2.515, 6.272, 5.734], [0.587, 4.054, 7.357], [10.48, 0.059, 14.124], [5.238, 2.307, 12.126], [3.272, 5.803, 9.646], [2.121, 0.061, 5.433], [1.067, 1.28, 5.768], [7.011, 6.201, 11.673], [4.037, 5.784, 5.257], [10.129, 0.573, 5.434], [1.534, 8.396, 9.726], [3.575, 5.255, 8.186], [0.416, 9.106, 6.858], [7.744, 1.904, 10.123], [7.108, 8.424, 6.437], [6.288, 4.687, 11.988], [5.492, 5.781, 6.071], [1.964, 9.177, 6.308], [7.213, 8.997, 10.398], [5.531, 6.744, 11.027], [1.657, 3.068, 8.073], [7.347, 8.009, 7.997], [1.357, 1.24, 10.237], [7.741, 6.331, 10.193], [6.373, 9.893, 6.278], [3.188, 7.078, 11.975], [1.049, 6.206, 11.08], [0.443, 7.756, 10.703], [0.985, 2.749, 5.059], [1.237, 5.369, 5.186], [9.227, 0.388, 11.846], [6.233, 7.219, 5.805], [6.572, 4.59, 5.745], [0.334, 4.105, 5.756], [7.268, 7.674, 12.593], [2.327, 6.708, 18.236], [2.344, 8.155, 22.12], [0.581, 3.222, 23.935], [4.093, 7.041, 22.407], [5.838, 5.635, 21.921], [0.496, 1.511, 20.253], [8.098, 0.219, 15.814], [7.597, 0.415, 23.872], [5.896, 10.476, 19.814], [4.089, 3.226, 23.934], [0.587, 0.413, 23.878], [4.086, 1.79, 22.409], [2.662, 3.254, 14.597], [0.593, 7.038, 22.414], [9.383, 5.354, 19.739], [7.584, 3.224, 23.931], [5.794, 3.584, 18.455], [9.357, 3.812, 18.243], [2.077, 3.741, 17.458], [1.336, 5.684, 15.418], [9.335, 4.374, 23.508], [7.465, 7.284, 16.529], [5.765, 5.193, 19.812], [2.331, 0.378, 21.924], [9.26, 10.499, 19.825], [2.461, 9.155, 18.293], [7.667, 2.77, 18.625], [2.335, 4.373, 23.509], [2.36, 0.041, 19.815], [5.836, 2.906, 22.114], [0.55, 8.088, 18.475], [4.085, 5.665, 23.875], [0.583, 1.788, 22.406], [4.099, 8.474, 23.935], [7.529, 7.857, 18.402], [0.59, 6.81, 20.275], [5.838, 4.375, 23.503], [7.592, 8.474, 23.933], [5.843, 8.158, 22.112], [4.062, 7.966, 18.757], [0.702, 4.205, 19.841], [9.336, 5.634, 21.928], [2.239, 5.494, 19.821], [7.614, 4.243, 20.032], [9.346, 9.626, 23.504], [9.346, 8.156, 22.12], [3.816, 4.249, 19.737], [4.219, 1.498, 20.029], [9.476, 1.163, 18.084], [0.597, 8.471, 23.941], [5.55, 6.444, 18.294], [3.867, 2.698, 18.363], [0.521, 2.592, 18.5], [7.588, 1.79, 22.402], [5.846, 9.623, 23.504], [7.574, 6.693, 20.123], [4.112, 9.439, 20.19], [5.84, 0.381, 21.921], [7.584, 5.667, 23.881], [7.592, 7.041, 22.408], [4.089, 0.415, 23.877], [2.334, 2.902, 22.123], [9.341, 0.381, 21.917], [2.329, 5.63, 21.925], [7.684, 1.525, 20.265], [4.618, 1.786, 16.719], [4.036, 6.726, 20.343], [5.754, 9.008, 18.287], [0.587, 5.663, 23.886], [2.344, 9.624, 23.509], [7.531, 9.434, 20.172], [9.335, 2.908, 22.115], [2.245, 1.404, 18.362], [6.617, 0.937, 18.105], [9.172, 9.039, 18.382], [3.082, 0.81, 14.794], [1.327, 3.863, 15.577], [2.813, 7.399, 15.186], [7.353, 2.87, 16.416], [5.044, 8.996, 12.205], [8.925, 3.765, 12.95], [0.377, 9.417, 16.612], [0.413, 2.069, 16.239], [5.968, 5.61, 15.951], [10.184, 3.782, 14.267], [9.665, 2.957, 11.429], [9.202, 7.376, 14.925], [9.974, 0.389, 16.031], [0.582, 9.476, 19.97], [6.452, 1.332, 16.231], [9.584, 6.598, 18.223], [6.891, 0.081, 12.473]]}, "structure_after_r2SCAN": {"cell_angstrom": [10.5, 10.5, 29.0], "elements": "Si O Si O O O O O O Si O O Si O O O Si O O O Si O O O Si O O O O O Si O Si Si Si Si Si Si O O O O O Si Si O O O Si O O Si O Si Si O O Si O Si O O O O Si O O O O O Si O O O O Hf O O O O Hf O O Hf O Hf Hf O O O O O Hf O Hf O Hf O Hf Hf Hf O Hf O Hf O Hf O Hf O O Hf O O Hf O Hf O O O O O O Hf Hf Hf Hf O O O O Hf O O O O O O O O O Hf O O O O O Tl Ta Tl O O Ta O O Tl O O Tl Ta O Ta O O", "tags": "11010110011110111000000011111010111100011100100100101001100110111001000112222112122212121111211211121212221122211211221112111221122222221111221211111111111111111111", "positions_angstrom": [[9.14, 1.539, 10.683], [7.432, 2.45, 13.317], [9.562, 9.841, 6.346], [8.37, 5.553, 12.536], [8.583, 8.67, 5.738], [10.282, 1.102, 9.616], [1.187, 0.809, 11.804], [3.155, 3.699, 7.902], [9.185, 4.072, 5.642], [2.656, 5.749, 11.114], [2.48, 0.294, 9.66], [0.317, 8.714, 12.003], [7.927, 7.792, 9.52], [2.905, 9.26, 7.634], [4.037, 8.603, 9.877], [5.561, 3.427, 9.722], [2.732, 9.258, 9.218], [1.441, 1.63, 7.337], [7.373, 2.01, 5.821], [2.531, 6.176, 7.352], [7.741, 3.559, 6.273], [5.068, 5.57, 7.631], [2.299, 7.861, 5.411], [6.284, 1.317, 8.093], [0.036, 10.286, 12.441], [1.618, 2.77, 9.693], [9.548, 7.869, 9.803], [3.554, 4.406, 11.587], [5.465, 0.993, 14.282], [8.574, 0.166, 7.363], [6.627, 9.084, 11.889], [7.752, 3.458, 7.928], [4.382, 7.842, 11.26], [6.772, 2.608, 8.966], [5.072, 3.756, 11.294], [6.19, 1.45, 12.925], [7.122, 0.737, 6.836], [2.515, 6.272, 5.734], [0.587, 4.054, 7.357], [10.368, -0.006, 14.032], [5.136, 2.288, 12.017], [3.269, 5.814, 9.634], [2.121, 0.061, 5.433], [1.067, 1.28, 5.768], [6.983, 6.2, 11.657], [4.037, 5.784, 5.257], [10.129, 0.573, 5.434], [1.491, 8.364, 9.672], [3.575, 5.255, 8.186], [0.416, 9.106, 6.858], [7.699, 1.933, 10.118], [7.108, 8.424, 6.437], [6.301, 4.626, 11.939], [5.492, 5.781, 6.071], [1.964, 9.177, 6.308], [7.158, 8.981, 10.348], [5.464, 6.696, 11.091], [1.657, 3.068, 8.073], [7.347, 8.009, 7.997], [1.312, 1.242, 10.213], [7.65, 6.321, 10.147], [6.373, 9.893, 6.278], [3.123, 7.078, 11.957], [1.022, 6.169, 11.034], [0.419, 7.718, 10.668], [0.985, 2.749, 5.059], [1.237, 5.369, 5.186], [9.176, 0.306, 11.726], [6.233, 7.219, 5.805], [6.572, 4.59, 5.745], [0.334, 4.105, 5.756], [7.239, 7.7, 12.546], [2.096, 6.55, 18.061], [2.113, 7.947, 21.918], [0.35, 3.013, 23.733], [3.862, 6.833, 22.204], [5.608, 5.427, 21.719], [0.262, 1.31, 20.06], [7.927, 0.1, 15.616], [7.366, 0.206, 23.67], [5.668, 10.277, 19.616], [3.858, 3.017, 23.731], [0.357, 0.204, 23.675], [3.856, 1.582, 22.206], [2.417, 3.304, 14.487], [0.362, 6.83, 22.211], [9.147, 5.175, 19.553], [7.354, 3.016, 23.729], [5.565, 3.416, 18.29], [9.13, 3.638, 18.073], [1.876, 3.651, 17.384], [1.055, 5.66, 15.41], [9.105, 4.166, 23.306], [7.235, 7.155, 16.306], [5.534, 5.023, 19.618], [2.101, 0.17, 21.721], [9.027, 10.306, 19.633], [2.246, 8.996, 18.09], [7.43, 2.61, 18.453], [2.104, 4.165, 23.306], [2.143, -0.144, 19.611], [5.606, 2.698, 21.911], [0.326, 7.904, 18.297], [3.855, 5.457, 23.672], [0.352, 1.58, 22.204], [3.868, 8.265, 23.733], [7.308, 7.681, 18.203], [0.358, 6.618, 20.068], [5.607, 4.167, 23.3], [7.362, 8.266, 23.73], [5.613, 7.95, 21.909], [3.835, 7.786, 18.56], [0.459, 4.022, 19.694], [9.105, 5.426, 21.725], [2.014, 5.292, 19.61], [7.384, 4.059, 19.862], [9.115, 9.418, 23.302], [9.116, 7.948, 21.917], [3.598, 4.056, 19.592], [4.0, 1.294, 19.827], [9.278, 0.987, 17.894], [0.367, 8.263, 23.738], [5.329, 6.266, 18.078], [3.645, 2.535, 18.198], [0.307, 2.437, 18.355], [7.358, 1.582, 22.2], [5.615, 9.415, 23.301], [7.334, 6.505, 19.923], [3.886, 9.237, 19.999], [5.61, 0.173, 21.719], [7.353, 5.458, 23.678], [7.362, 6.833, 22.205], [3.859, 0.206, 23.674], [2.103, 2.694, 21.921], [9.111, 0.173, 21.714], [2.098, 5.422, 21.723], [7.462, 1.324, 20.064], [4.413, 1.635, 16.556], [3.815, 6.531, 20.133], [5.523, 8.835, 18.073], [0.356, 5.455, 23.683], [2.114, 9.416, 23.306], [7.299, 9.228, 19.96], [9.104, 2.7, 21.912], [2.021, 1.249, 18.183], [6.422, 0.747, 17.915], [8.942, 8.881, 18.164], [2.84, 0.858, 14.654], [1.09, 3.848, 15.518], [2.053, 7.728, 14.899], [7.132, 2.726, 16.268], [5.01, 8.989, 12.194], [8.719, 3.761, 12.909], [0.194, 9.274, 16.443], [0.235, 1.977, 16.106], [5.673, 5.558, 15.7], [9.922, 3.773, 14.255], [9.591, 2.931, 11.47], [9.002, 7.34, 14.808], [9.781, 0.284, 15.941], [0.356, 9.289, 19.769], [6.254, 1.179, 16.064], [9.325, 6.434, 18.037], [6.841, 0.113, 12.334]]}, "run_times": ["melt and quench of 2 cells with the learned potential PET-MAD, 64 runs (164 atoms): 2,117 to 5,622 s each on 4 vCPUs (AMD EPYC, Intel Xeon).", "r²SCAN relaxation, 128 runs (164 atoms): 115 to 777 s each on 16 vCPUs (AMD EPYC, Intel Xeon).", "HSE06 single point, 4 runs (164 atoms): 643 to 810 s each on 16 vCPUs (AMD EPYC)."]}